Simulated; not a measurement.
{"formula": "CsBrO3", "space_group": "R3m", "property": "second-order optical susceptibility", "method": {"name": "r²SCAN perturbation theory to third order, for the electrons at low frequency with the ions held", "program": "The DFT code, with our own scripts for the figures over directions", "known_error": "In our tests on 17 crystals with gaps over 1.5 eV in r²SCAN, a main entry was typically 15% from the one measured with infrared light and at worst 3 times it, in NaNO₂, and small entries were far rougher."}, "notes": ["The response has local fields but no excitons, and keeps r²SCAN's own gap, which is about 4.6 eV on its k-mesh, though a mesh can miss the band edges.", "d is half of χ⁽²⁾, in Voigt's notation with x along a and z along c. Symmetry, and Kleinman's at low frequency, gives the entries that aren't listed, and all change sign in the inverted crystal.", "A powder's d is Kurtz and Perry's root mean square over orientations, which ignores phase matching. The largest d is a size, without its sign.", "Miller's ratio is the powder's d over the cube of the mean linear susceptibility.", "The remaining notes are on the crystal's structure and ground state.", "The gap in r²SCAN is typically 20 to 30% too narrow, by our tests."], "structure": {"cell": {"a": 6.514, "c": 8.23}, "sites": [["Cs", "3a", 0, 0, 0], ["Br", "3a", 0, 0, 0.468], ["O", "9b", 0.1344, 0.8656, 0.3848]], "relaxed_in": "r²SCAN", "starting_structure": "a calculated one from the Materials Project"}, "values": {"powder_d_pm_per_V": 1.01, "largest_d_with_pump_and_harmonic_polarised_alike_pm_per_V": 1.32, "light_polarised_for_that_d": "at θ = 25° from z and φ = 30° from x", "d_pm_per_V": {"d33": 1.31, "d31": 0.71, "d22": -0.11}, "refractive_indices_for_light_polarised": {"across c": 1.688, "along c": 1.566}, "miller_ratio_pm_per_V": 0.2}, "measured": ["Measured: refractive index 1.608 (hexagonal, at 589 nm, in the basal plane).", "Measured: refractive index 1.601 (hexagonal, at 589 nm, along c).", "Measured: refractive index 1.601 (powder, at 589 nm, along c, grain immersion in white light)."], "ground_state": {"method": "r²SCAN", "program": "dft", "energy_above_hull_meV_per_atom": 135, "magnetic_order": "none"}, "run_times": {"this_property": ["r²SCAN DFPT Raman tensors and χ⁽²⁾ with their ground state (5 atoms, 4×4×4 k-mesh, further k-points of its own for the field's response): 20 s on 16 vCPUs (Intel Xeon)."]}}